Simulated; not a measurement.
{"formula": "TmVO3", "space_group": "Pnma", "property": "altermagnetism and spin splitting", "method": {"name": "r²SCAN+U (U = 1 eV on V)", "program": "our DFT code", "known_error": "Its classing of a given order agreed with a second analysis for all 137 antiferromagnets in our tests, and r²SCAN overstated the largest splitting by 40% in the one metal that we set against photoemission (Yang et al., arXiv:2405.12575)."}, "notes": ["A mean splitting is over a k-mesh with points where symmetry allows no splitting, which in our tests made it typically 5% too low, and can hide most of a small one.", "The class leaves out the moments of the 4f electrons that are held in the core, and so holds only while those have no order of their own.", "The remaining notes are on the crystal's structure and ground state.", "Tm is calculated as trivalent, with its 4f electrons held in the core, so their moment and levels are left out. Its PAW file is pslibrary's, regenerated with an added f projector that was set by agreement with VASP.", "Tm's empty 4f level may really lie below the conduction band, and narrow the gap.", "In our tests on oxides, the gap in r²SCAN with a U missed measured ones by 0.5 eV on average, and was about as often too wide as too narrow.", "r²SCAN+U can choose the wrong magnetic order, or give one to a crystal that really has none."], "structure": {"cell": {"a": 5.566, "b": 7.488, "c": 5.223}, "sites": [["Tm", "4c", 0.0742, 0.25, 0.4745], ["V", "4a", 0, 0, 0], ["O", "4c", 0.4556, 0.25, 0.6237], ["O", "8d", 0.1991, 0.5622, 0.6826]], "relaxed_in": "r²SCAN+U (U = 1 eV on V)", "starting_structure": "a calculated one from the Materials Project"}, "values": {"is_altermagnet_without_4f_moments": true, "largest_spin_moment_within_a_sphere_without_4f_moments_μB": 1.46, "wave_type": "d", "mean_splitting_in_the_top_1_eV_of_filled_states_eV": 0.013, "mean_splitting_in_the_bottom_1_eV_of_empty_states_eV": 0.003, "largest_splitting_in_those_filled_states_eV": 0.134, "is_clearly_below_other_sorts_of_order": true, "best_other_order_less_best_altermagnet_meV_per_magnetic_atom": 3.5}, "ground_state": {"method": "r²SCAN+U", "program": "our DFT code", "energy_above_hull_meV_per_atom": 0, "magnetic_order_without_4f_moments": "antiferromagnetic"}, "notes_on_the_results": {"notes": ["In the calculated order, spins are opposed in all of the V–V pairs at 3.74 Å and in all at 3.82 Å. The real crystal's pattern can be another.", "It is an altermagnet, of d-wave type. No translation or inversion takes one spin's atoms to the other's, but a twofold screw rotation does. So the two spins' bands are split, with a sign that changes across two surfaces through Γ. Of the orders that were searched, the best that isn't an altermagnet lies 3.5 meV per V higher. That compares the best order of each sort on the structure and k-points of the search's rougher runs, and so leaves out what each gains by relaxing. An order that alternates from cell to cell is no altermagnet. For each of the 7 distinct ways to double the cell, the one that is most like this order was also run, with no atom moved from this order's own relaxed structure. The lowest of those, which alternates across the (010) planes, lies 4 meV per V higher. The energy that is given for the best other order counts the lowest of the doubled cells too.", "The splittings leave out spin–orbit coupling, and are between each band and the same band of the other spin at its k-point. The largest splitting found in the top 1 eV of the filled states is 0.13 eV, between −0.30 and −0.16 eV from the valence top, at a point near k = (0, 0.25, 0.33). Bands are paired in order of energy, which understates a splitting where they cross. Here k is in the reciprocal axes of the conventional cell."]}, "run_times": {"this_property": ["Our DFT code, r²SCAN+U single point, 5 runs (spin-polarised): from 42 s (20 atoms, 128 k-points) to 7.0 min (40 atoms, 64 k-points) on 4 vCPUs, summing to 14 min.", "Our DFT code, r²SCAN+U single point, 2 runs (40 atoms, 64 k-points, spin-polarised): 38 to 55 s each on 16 vCPUs (AMD EPYC).", "Our DFT code, r²SCAN+U single point (40 atoms, 4×4×4 k-mesh, spin-polarised): 7 s on one H100 GPU.", "Together these used 83 vCPU-minutes and 7 s of an H100."]}}